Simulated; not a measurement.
{"material": "amorphous Zr₇₉Hf₂₁ oxide", "family": "amorphous high-κ oxides", "design": {"base": "Zr", "second": "Hf", "second_percent": 21, "third": null, "third_percent": 0, "fourth": null, "fourth_percent": 0, "nitrogen": 0}, "nominal_atomic_percent": {"Hf": 7.0, "O": 66.67, "Zr": 26.33}, "method": "One cell of this glass, which learned potentials quenched from the melt and DFT then relaxed. One cell's values scatter about the glass's. Springs kept the hot anions from pairing. So fast a quench leaves more disorder than a real glass has, and the composition may really crystallise or unmix. VASP then calculated the cells in r²SCAN+rVV10 at one k-point, without spin. A cell counts as relaxed if no force is over 0.15 eV/Å. A learned potential proposes how the ions follow a strain or a field, and directions in which it slides are pinned. That can leave one cell's modulus a fifth too high. The moduli are Voigt's averages, an upper bound. Neighbours are counted within 1.32 times the cation's usual distance to its three nearest anions, and their means are over the cations. The mean bond length averages each kind of bond's median. The formation energy is from the elements' crystals and molecules, whose runs had their own cutoff and k-meshes, with no correction. The electrons' responses are plain r²SCAN's. The spectrum is of independent electrons on a finer mesh, with the empty bands raised by HSE06's shift. Tauc's line is fitted where α is 30,000 to 200,000 per cm, and no gap is given where it ends well below the cells' lowest transitions. The index is at 633 nm, from ε∞ in a finite field, with that spectrum's dispersion.", "check_against_measurements": {"summary": "Against measurements on dense films and bulk glasses of oxides and oxynitrides, this method's mean error, and its root-mean-square error in a change, were: density 1% low and 5% (45 cases); Young's modulus 18% low and 21% (29 cases); index 1% high and 3% (34 cases); dielectric constant κ 3% low and 37% (76 cases); Tauc gap 13% low and 23% (31 cases, and 1 with no value). Over amorphous materials of all sorts, they were 1% high and 2% for 50 bond lengths, and 1% high and 13% for 53 coordination numbers. No formation energy or thermal conductivity was compared.", "properties": {"density": {"bar": "met", "least_change_taken_as_resolved": "12%"}, "Young's modulus": {"bar": "missed, with an error in a change of 21% (23% among films), against a bar of 11% and 64% for predicting no change", "least_change_taken_as_resolved": "26%"}, "refractive index": {"bar": "missed, with an error in a change of 4.1% among films, against a bar of 3.5% and 19% for predicting no change", "least_change_taken_as_resolved": "7%"}, "dielectric constant κ": {"bar": "missed, with an error in a change of 37% (45% among films), against a bar of 15% and 90% for predicting no change", "least_change_taken_as_resolved": "57%"}, "Tauc gap": {"bar": "missed, with an error in a change of 23%, against a bar of 9% and 39% for predicting no change", "least_change_taken_as_resolved": "26%"}, "mean bond length": {"bar": "missed, with an error in a change of 2.7% among films, against a bar of 2% and 22% for predicting no change", "least_change_taken_as_resolved": "4%"}, "mean coordination number": {"bar": "missed, with an error in a change of 13% (15% among films), against a bar of 10% and 69% for predicting no change", "least_change_taken_as_resolved": "17%"}}}, "known_limit": "In the comparison with measurements, five of nine films with much La or Zr had a calculated κ of 1.6 to 1.8 times the measured one, though two of LaLuO₃ had a third too little. So a rise in κ that comes from adding either may not be real.", "atoms_in_the_cell": {"Hf": 7, "O": 68, "Zr": 27}, "density_g_per_cm3": 6.086, "youngs_modulus_gpa": 134.263, "mean_coordination": 6.353, "mean_bond_length_angstrom": 2.125, "formation_energy_ev_per_atom": -3.644, "static_dielectric_constant": 21.342, "refractive_index": 2.144, "tauc_gap_ev": 5.088, "bulk_modulus_gpa": 121.7, "shear_modulus_gpa": 51.007, "electronic_dielectric_constant": 4.441, "hse06_gap_between_levels_at_gamma_ev": 4.945, "failures": [], "structure_from_the_learned_potential": {"cubic_cell_side_angstrom": 10.977, "positions_angstrom": {"Hf": [[1.603, 2.764, 4.26], [5.904, 5.561, 2.683], [4.795, 10.543, 10.732], [1.995, 10.323, 4.91], [2.211, 10.132, 1.734], [0.987, 5.454, 6.745], [8.218, 9.907, 8.866]], "O": [[8.786, 7.959, 2.725], [10.577, 6.502, 5.724], [5.199, 3.944, 1.812], [6.839, 9.02, 7.755], [8.589, 8.159, 5.309], [2.454, 6.414, 5.213], [5.847, 7.935, 5.61], [5.805, 1.393, 3.107], [4.819, 2.984, 6.33], [2.383, 2.745, 1.278], [10.655, 3.025, 0.761], [10.122, 10.27, 8.162], [2.944, 9.174, 0.041], [7.261, 5.574, 0.668], [7.216, 10.099, 2.316], [1.908, 4.147, 10.205], [10.115, 5.548, 0.051], [10.827, 2.565, 3.457], [1.094, 3.802, 5.787], [0.976, 7.345, 7.682], [1.882, 4.602, 3.155], [7.851, 5.034, 3.123], [5.796, 1.412, 0.411], [5.411, 8.567, 0.387], [10.551, 4.931, 8.208], [7.504, 3.699, 7.837], [0.469, 8.241, 9.84], [9.476, 0.028, 3.256], [8.378, 2.212, 1.926], [5.383, 0.658, 7.172], [9.411, 0.253, 0.394], [3.025, 5.256, 7.387], [10.01, 1.902, 6.859], [6.406, 7.578, 2.646], [7.128, 2.376, 5.053], [1.05, 0.552, 0.597], [9.192, 7.961, 7.882], [7.982, 6.206, 8.969], [4.224, 9.887, 8.82], [3.551, 2.12, 3.86], [1.48, 10.705, 9.241], [3.99, 10.504, 5.294], [0.202, 7.264, 3.413], [6.888, 10.33, 10.436], [3.693, 1.279, 10.099], [1.303, 0.311, 3.165], [2.406, 8.89, 3.315], [8.199, 1.059, 8.966], [10.286, 5.051, 2.554], [1.915, 6.383, 1.122], [4.933, 5.828, 10.502], [3.671, 8.127, 7.089], [2.337, 2.117, 8.115], [8.875, 8.706, 10.431], [5.836, 5.806, 7.397], [4.98, 3.651, 9.14], [0.069, 9.537, 4.932], [10.962, 1.901, 9.251], [2.919, 6.989, 9.575], [5.383, 5.285, 4.676], [8.062, 3.374, 10.407], [1.494, 9.786, 6.896], [4.08, 6.62, 2.414], [6.712, 10.646, 4.912], [8.059, 5.575, 5.712], [1.571, 1.152, 5.659], [0.31, 9.28, 1.331], [3.95, 0.062, 1.578]], "Zr": [[5.058, 9.61, 6.916], [3.426, 5.05, 9.303], [7.709, 1.035, 3.558], [7.08, 8.807, 4.102], [7.529, 7.072, 6.99], [4.344, 2.194, 1.834], [10.672, 8.473, 6.605], [7.729, 1.36, 10.962], [5.088, 1.348, 5.049], [6.651, 4.072, 6.046], [2.16, 6.663, 3.242], [1.033, 4.522, 1.26], [10.576, 1.336, 1.963], [9.325, 2.857, 8.359], [10.396, 9.109, 3.067], [3.79, 7.272, 0.467], [2.316, 8.778, 8.727], [7.338, 8.656, 0.998], [10.112, 6.638, 9.405], [8.816, 4.357, 1.308], [9.409, 6.204, 3.991], [0.658, 0.834, 7.518], [6.713, 4.875, 9.733], [4.278, 6.419, 6.103], [4.312, 2.015, 8.178], [1.773, 2.018, 10.279], [10.874, 10.075, 10.408]]}}, "structure_relaxed_by_dft": {"cubic_cell_side_angstrom": 10.941, "positions_angstrom": {"Hf": [[1.595, 2.732, 4.221], [5.877, 5.538, 2.676], [4.79, 10.502, 10.699], [1.993, 10.285, 4.898], [2.211, 10.116, 1.741], [0.981, 5.416, 6.73], [8.201, 9.88, 8.828]], "O": [[8.732, 7.872, 2.689], [10.542, 6.465, 5.711], [5.198, 3.928, 1.778], [6.817, 9.004, 7.728], [8.59, 8.145, 5.268], [2.432, 6.403, 5.212], [5.828, 7.903, 5.595], [5.797, 1.378, 3.088], [4.806, 2.989, 6.314], [2.358, 2.735, 1.288], [10.613, 3.005, 0.745], [10.103, 10.241, 8.122], [2.93, 9.164, 0.044], [7.253, 5.604, 0.667], [7.221, 10.05, 2.312], [1.896, 4.139, 10.17], [10.094, 5.524, 0.032], [10.755, 2.564, 3.457], [1.098, 3.78, 5.751], [0.927, 7.295, 7.697], [1.86, 4.585, 3.142], [7.811, 4.985, 3.125], [5.781, 1.397, 0.386], [5.391, 8.532, 0.379], [10.492, 4.878, 8.179], [7.473, 3.693, 7.82], [0.491, 8.223, 9.841], [9.465, 0.023, 3.254], [8.352, 2.195, 1.911], [5.349, 0.657, 7.146], [9.381, 0.23, 0.391], [3.008, 5.226, 7.365], [9.975, 1.924, 6.835], [6.349, 7.559, 2.642], [7.112, 2.364, 5.039], [1.061, 0.544, 0.599], [9.155, 7.962, 7.851], [7.965, 6.197, 8.925], [4.215, 9.853, 8.794], [3.56, 2.139, 3.844], [1.486, 10.698, 9.205], [3.985, 10.463, 5.256], [0.186, 7.226, 3.413], [6.886, 10.269, 10.41], [3.675, 1.275, 10.076], [1.362, 0.388, 3.168], [2.387, 8.865, 3.313], [8.16, 1.047, 8.929], [10.25, 5.032, 2.529], [1.888, 6.384, 1.117], [4.925, 5.823, 10.479], [3.653, 8.095, 7.067], [2.314, 2.139, 8.086], [8.871, 8.637, 10.385], [5.812, 5.784, 7.402], [4.967, 3.644, 9.128], [0.077, 9.503, 4.886], [10.901, 1.887, 9.234], [2.924, 6.975, 9.537], [5.372, 5.266, 4.662], [8.042, 3.374, 10.369], [1.494, 9.732, 6.866], [4.056, 6.581, 2.408], [6.691, 10.608, 4.911], [8.036, 5.567, 5.706], [1.574, 1.148, 5.649], [0.309, 9.268, 1.349], [3.965, 0.049, 1.589]], "Zr": [[5.042, 9.579, 6.881], [3.416, 5.035, 9.279], [7.698, 1.032, 3.55], [7.046, 8.777, 4.086], [7.495, 7.058, 6.983], [4.329, 2.174, 1.821], [10.633, 8.44, 6.56], [7.712, 1.347, 10.914], [5.075, 1.344, 5.028], [6.631, 4.052, 6.024], [2.139, 6.634, 3.24], [1.019, 4.514, 1.24], [10.545, 1.33, 1.966], [9.321, 2.915, 8.343], [10.318, 9.045, 3.048], [3.767, 7.257, 0.468], [2.315, 8.76, 8.696], [7.324, 8.589, 0.978], [10.089, 6.65, 9.377], [8.782, 4.339, 1.299], [9.36, 6.155, 3.988], [0.633, 0.841, 7.484], [6.683, 4.874, 9.691], [4.257, 6.386, 6.092], [4.287, 2.022, 8.153], [1.753, 2.01, 10.239], [10.85, 10.049, 10.375]]}}, "run_times": ["melt and quench on the learned potential PET-MAD-S 1.6 (with VASP's single points, to correct its pressure), 5 runs (99 atoms): 4,862 to 7,885 s each on 4 vCPUs (AMD EPYC).", "r²SCAN+rVV10 relaxation in VASP, 6 runs (99 to 102 atoms): 267 to 572 s each on 16 vCPUs (AMD EPYC, Intel Xeon).", "r²SCAN response to a field in VASP, 4 runs (99 to 102 atoms): 947 to 2,253 s each on 16 vCPUs (AMD EPYC, Intel Xeon).", "r²SCAN+rVV10 force constants in VASP, 4 runs (99 to 102 atoms): 479 to 822 s each on 16 vCPUs (AMD EPYC, Intel Xeon).", "r²SCAN+rVV10 elastic constants in VASP, 6 runs (99 to 102 atoms): 715 to 1,110 s each on 16 vCPUs (AMD EPYC, Intel Xeon).", "HSE06 levels in VASP, 4 runs (99 to 102 atoms): 163 to 343 s each on 16 vCPUs (AMD EPYC, Intel Xeon).", "r²SCAN optical spectrum in VASP, 4 runs (99 to 102 atoms): 631 to 889 s each on 16 vCPUs (AMD EPYC, Intel Xeon).", "melt and quench on the learned potential PET-MAD-S 1.6 (102 atoms): 3,839 s on 4 vCPUs (Intel Xeon)."]}